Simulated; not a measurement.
{"formula": "Nd3Cu4Ge4", "space_group": "Immm", "property": "electric field gradients and quadrupole couplings", "method": {"name": "r²SCAN", "program": "our DFT code", "known_error": "In our tests on 74 crystals, 83 quadrupole couplings of various elements lay typically 10% from the measured ones, and within 25% four times in five, though small ones can be far off."}, "notes": ["The gradients are for atoms at rest. Vzz is the tensor's principal value of largest size. A coupling is the size of eQVzz/h, for the isotope's tabulated quadrupole moment Q (Stone, IAEA, INDC(NDS)-0833, 2021). A site's number counts its element's sites in the structure's order.", "In our tests on five metals of lanthanides with 4f in the core, each relaxed in both codes, our DFT code's and VASP's gradients at atoms other than the lanthanide and Pt differed by up to a quarter, and small ones and their asymmetries by more.", "Any hyperfine field from the 4f moments of Nd is left out.", "The remaining notes are on the crystal's structure and ground state.", "Nd is calculated as trivalent, with its 4f electrons held in the core, so their moment and levels are left out. Its PAW file is pslibrary's, regenerated with an added f projector that was set by agreement with VASP."], "caution": "Some of these results are doubtful; see the notes after them.", "values": {"sites": {"Nd1": {"Vzz_1e21_V_per_m2": null}, "Nd2": {"Vzz_1e21_V_per_m2": null}, "Cu": {"Vzz_1e21_V_per_m2": -1.79, "asymmetry": 0.62, "Vzz_axis": "at 26° to its shortest bond (to Cu)", "isotope": "63Cu", "quadrupole_coupling_size_MHz": 9.51, "highest_NQR_line_MHz": 5.05}, "Ge1": {"Vzz_1e21_V_per_m2": 6.84, "asymmetry": 0.74, "isotope": "73Ge", "quadrupole_coupling_size_MHz": 32.4, "highest_NQR_line_MHz": 5.15}, "Ge2": {"Vzz_1e21_V_per_m2": 7.31, "asymmetry": 0.82, "isotope": "73Ge", "quadrupole_coupling_size_MHz": 34.6, "highest_NQR_line_MHz": 5.45}}}, "structure": {"cell": {"a": 4.31, "b": 6.71, "c": 14.272}, "sites": [["Nd", "2a", 0, 0, 0], ["Nd", "4j", 0.5, 0, 0.3662], ["Cu", "8l", 0, 0.3158, 0.3348], ["Ge", "4h", 0, 0.1873, 0.5], ["Ge", "4i", 0, 0, 0.2159]], "relaxed_in": "r²SCAN", "starting_structure": "a calculated one from the Materials Project"}, "ground_state": {"method": "r²SCAN", "program": "our DFT code", "energy_above_hull_meV_per_atom": 15, "magnetic_order_without_4f_moments": "none"}, "notes_on_the_results": {"notes": ["In 10²¹ V/m², Vzz comes out as +5.38 (asymmetry 0.90) at Nd1 and +6.55 (asymmetry 0.29) at Nd2. That isn't given as a value, since the 4f electrons are frozen as a round shell, which leaves out their own gradient.", "At Cu, a coarser mesh of k-points changes the gradient by 5%.", "By Löwdin's projections, Cu's d orbitals hold 9.72 electrons, and dxy + dx²−y² − (dxz + dyz)/2 − dz² is +0.01, with z along the axis of Vzz. These counts move charge from anions to cations, so they compare only between sites with like neighbours, and to about 0.03 electron. A positive imbalance makes Vzz more positive, but uneven p orbitals, which aren't counted, often outweigh it.", "At Ge1 and Ge2, a coarser mesh of k-points may change the gradient by up to a quarter, or by 0.04 × 10²¹ V/m² where it is small.", "Where the asymmetry is near 1, Vzz's sign and axis say little."]}, "run_times": {"this_property": ["Our DFT code, r²SCAN single point with electric field gradients, 2 runs (11 atoms): 14 s (480 k-points) and 21 s (1,024 k-points) on 16 vCPUs (AMD EPYC).", "Our DFT code, r²SCAN single point (11 atoms, 480 k-points): 18 s on 16 vCPUs (AMD EPYC).", "Together these used 14 vCPU-minutes."]}}